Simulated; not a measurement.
{"formula": "BaAgAu2In", "space_group": "I-4m2", "property": "plasma frequency and Fermi velocity", "method": {"name": "r²SCAN", "program": "The DFT code and BoltzTraP2 26.3.1", "known_error": "In our tests on 28 metals, its plasma frequencies missed the measured ones by 13% in the median and were mostly too high, most of all in the magnets Fe and FeSn, at 1.7 and 2.6 times the measured."}, "notes": ["BoltzTraP2 interpolated the bands from 387 irreducible k-points. The sums over the Fermi surface are at 300 K, without spin–orbit coupling. The plasma frequency is Drude's, unscreened. All electrons are taken to have one mean free path λ, which isn't calculated. Correlations that make electrons heavier are left out."], "values": {"plasma_frequency_eV": 4.89, "rms_fermi_velocity_1e5_m_per_s": 8.21, "resistivity_times_mean_free_path_1e-16_ohm_m2": 17.3, "lowest_plasma_frequency_eV": 4.33, "highest_plasma_frequency_eV": 5.15, "resistivity_times_mean_free_path_along_best_axis_1e-16_ohm_m2": 15.6, "resistivity_times_mean_free_path_along_worst_axis_1e-16_ohm_m2": 22.1}, "structure": {"cell": {"a": 4.46, "c": 12.666}, "sites": [["Ba", "2a", 0, 0, 0], ["Ag", "2c", 0, 0.5, 0.25], ["Au", "4e", 0, 0, 0.3893], ["In", "2d", 0, 0.5, 0.75]], "relaxed_in": "r²SCAN", "starting_structure": "a calculated one from the Alexandria database"}, "ground_state": {"method": "r²SCAN", "program": "dft", "energy_above_hull_meV_per_atom": 28, "magnetic_order": "none"}, "notes_on_the_results": {"notes": ["The plasma frequency is 5.15 eV in the ab plane and 4.33 along c, with a root mean square of 4.89. On their own k-mesh, these sums have 0.34 states per eV and atom at the Fermi level.", "The resistivity times λ is 15.6 × 10⁻¹⁶ Ω m² in the ab plane and 22.1 along c, with a harmonic mean of 17.3."]}, "run_times": {"this_property": ["r²SCAN single point with band energies, 4 runs (5 atoms, 400 k-points): from 21 s (bands at 65 k-points) to 35 s (bands at 320 k-points) on 4 vCPUs (AMD EPYC), summing to 2.0 min.", "r²SCAN single point with band energies (5 atoms, 400 k-points, bands at 387 k-points): 10 s on 16 vCPUs (AMD EPYC).", "BoltzTraP2, band interpolation and Boltzmann transport, 3 runs (5 atoms, 4 bands): from 8 s (161 irreducible k-points) to 9 s (387 irreducible k-points) on 4 vCPUs (AMD EPYC), summing to 26 s.", "Together these used 12 vCPU-minutes."]}}